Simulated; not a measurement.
{"formula": "Cs3TlCe2Te6", "space_group": "C2/m", "property": "refractive index and optical absorption", "method": {"name": "r²SCAN+rVV10 by independent particles, moved to HSE06's gap, without excitons, local fields, phonons or spin–orbit coupling", "program": "dft", "known_error": "In our tests on 54 crystals with direct gaps over 1.2 eV, it missed the refractive index measured below the gap by 3% on average, while Abbe numbers were about a quarter too high, and absorption near the edge was often only half the measured."}, "notes": ["If p, d or f levels of Tl and Te form a band edge, spin–orbit coupling mixes them, which can brighten a weak or forbidden transition, though not one that parity forbids, and can shrink the spread between polarisations. r²SCAN+rVV10 misplaces the f levels of Ce, so the transitions from or to them are unreliable.", "The onsets share the error of HSE06's gap. In our three tests on gaps that end in an empty f level, HSE06 without spin–orbit coupling lay 0 to 1.1 eV above the measured optical gap.", "Coordinates of k are in the reciprocal axes of the conventional cell.", "The remaining notes are on the crystal's structure and ground state.", "r²SCAN leaves the 4f electron of trivalent Ce at the Fermi level, which can make an insulator a metal. A partly filled 4f shell has several states in r²SCAN, and a calculation can end in one that is up to 0.1 eV per atom above the lowest."], "caution": "Some of these results are doubtful; see the notes after them.", "values": {"refractive_index_at_long_wavelengths": 2.79, "electronic_permittivity": 7.76, "refractive_index_at_589_nm": 2.62, "refractive_index_at_589_nm_by_polarisation": {"along b": 2.56, "along a": 2.6, "perpendicular to the ab plane": 2.75}, "birefringence_at_long_wavelengths": 0.416, "birefringence_at_589_nm": 0.187, "abbe_number": null, "onset_of_direct_absorption_at_1_per_μm_eV": 1.12, "onset_above_band_gap_eV": 0.15, "onset_of_direct_absorption_at_10_per_μm_eV": 1.53, "direct_absorption_at_589_nm_per_μm": 20, "efficiency_of_an_ideal_solar_cell_0.5_μm_thick_by_direct_absorption_percent": 26.2}, "structure": {"cell": {"a": 8.171, "b": 14.063, "c": 9.098, "beta": 107}, "sites": [["Cs", "2a", 0, 0, 0], ["Cs", "4g", 0, 0.3481, 0], ["Tl", "2d", 0, 0.5, 0.5], ["Ce", "4h", 0, 0.1685, 0.5], ["Te", "4i", 0.2012, 0, 0.6874], ["Te", "8j", 0.2477, 0.3185, 0.6971]], "relaxed_in": "r²SCAN+rVV10", "starting_structure": "a calculated one from the Alexandria database"}, "ground_state": {"method": "r²SCAN+rVV10", "program": "dft", "energy_above_hull_meV_per_atom": 65, "magnetic_order": "none"}, "notes_on_the_results": {"notes": ["Every transition is moved up by 0.48 eV, which makes the least direct gap 0.98 eV, as in HSE06. That is also its band gap, to within 0.02 eV.", "The transition across r²SCAN+rVV10's least direct gap, at a point near k = (0.03, 0.25, −0.5), is forbidden or nearly so: its Kane energy 2|p|²/m is under 0.01 eV. The first transition at that point whose mean Kane energy is 1 eV or more lies 2.82 eV higher.", "Some polarisation reaches 1 per μm at 1.11 eV, and at 1.50 eV all of them do, a spread of 0.40 eV. The first polarisation lies along b and the last perpendicular to the ab plane, 90° apart. In between, the strongest absorption falls back to 1.7 per μm, at 1.44 eV.", "Up to 8 eV, the mean ε₂, smoothed by 0.1 eV, has peaks of 7.5 at 1.7 eV, 6.7 at 3.7 eV and 8.0 at 5.6 eV.", "Light of 589 nm lies above the direct gap, so the index there is the real part of a complex one, which we haven't tested and which can change fast with the wavelength. The mean index doesn't rise from 656 nm to 486, where it is 2.70 and 2.24, so it has no Abbe number.", "Sunlight (AM1.5G) offers 49.9 mA/cm² above the band gap of 0.97 eV, of which a film 500 nm thick on a mirror, with no reflection at its front, absorbs 42.1. With only the radiative loss of a perfect absorber with that gap, a film's efficiency would be 26.2%.", "Spin–orbit coupling, which is left out, narrows the least direct gap by 0.17 eV, and may move the onsets by as much.", "The remaining notes are on the crystal's structure and ground state.", "In r²SCAN+rVV10, a gap as narrow as this crystal's is often half the real one, or less.", "Its Ce comes out tetravalent, with no moment, which is doubtful in a compound without N, O, F or Cl: in our tests Ce was trivalent in all 30 such compounds that had a gap and a measured structure, though most of their formulas ask for that. So the real crystal, if it exists, may have moments on Ce, and then a narrower gap or none, whatever the method's usual error."]}, "run_times": {"this_property": ["HSE06 single point with band energies (12 atoms, 36 k-points, bands at 4 k-points): 4.0 min on 32 vCPUs (Intel Xeon).", "HSE06 single point (12 atoms, 36 k-points): 2.6 min on 32 vCPUs (Intel Xeon).", "r²SCAN+rVV10 single point with independent-particle optics (12 atoms, 84 k-points, 187 bands, k·p interpolation between the k-points): 30 s on 16 vCPUs (AMD EPYC).", "r²SCAN+rVV10 single point with independent-particle optics (12 atoms, 84 k-points, 1 k-point for the optics, 42 empty bands): 19 s on 16 vCPUs (AMD EPYC).", "Together these used 3.8 vCPU-hours."]}}